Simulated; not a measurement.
{"formula": "C8H5FeNO2", "space_group": "P2_12_12_1", "property": "band gap", "method": {"name": "HSE06, without phonons or spin–orbit coupling, but for the values that name the coupling", "program": "dft", "known_error": "In our tests on crystals of molecules or rare-gas atoms, HSE06's gap was 2 to 4.6 eV narrower than our G₀W₀'s and 3.8 narrower than one measured band gap, though 0.3 above one edge of absorption."}, "notes": ["If this gap lies between the filled and the empty d levels of Fe, HSE06 may overstate it, since in pyrite it sets such levels over 1 eV farther apart than GW does (Zhang and Jiang, 2021, Front. Chem. 9, 747972).", "HSE06's band edges were sought on its k-mesh, at points where the ground state's bands lie at or near their edges, and where its own levels pointed to a narrower gap. So a place that symmetry doesn't fix is usually taken from those bands, and is only rough.", "Coordinates of k are in the reciprocal axes of the conventional cell."], "structure": {"cell": {"a": 5.716, "b": 10.279, "c": 12.794}, "sites": [["N", "4a", 0.1978, 0.0483, 0.1727], ["H", "4a", 0.0275, 0.8949, 0.8394], ["H", "4a", 0.0271, 0.5542, 0.4928], ["H", "4a", 0.0373, 0.4835, 0.9178], ["H", "4a", 0.1366, 0.7449, 0.1818], ["H", "4a", 0.1681, 0.169, 0.4679], ["Fe", "4a", 0.0946, 0.4735, 0.1381], ["C", "4a", 0.007, 0.6326, 0.0434], ["C", "4a", 0.0859, 0.0177, 0.2448], ["C", "4a", 0.1004, 0.8502, 0.3984], ["C", "4a", 0.1191, 0.5347, 0.9819], ["C", "4a", 0.1237, 0.4002, 0.6102], ["C", "4a", 0.1538, 0.4862, 0.5231], ["C", "4a", 0.1682, 0.6731, 0.122], ["C", "4a", 0.2247, 0.6261, 0.7136], ["O", "4a", 0.0994, 0.6862, 0.764], ["O", "4a", 0.2298, 0.7707, 0.4228]], "relaxed_in": "r²SCAN+rVV10", "starting_structure": "a measured one from the Crystallography Open Database"}, "values": {"band_gap_eV": 5.07, "gap_type": "indirect, but nearly direct", "valence_top_at": "near k = (0.34, 0, 0)", "conduction_bottom_at": "Γ", "least_direct_gap_eV": 5.1, "least_direct_gap_at": "Γ", "band_gap_with_spin_orbit_eV": 5.07}, "ground_state": {"method": "r²SCAN+rVV10", "program": "dft", "energy_above_hull_meV_per_atom": 319, "band_gap_eV": 3.52, "magnetic_order": "none"}, "notes_on_the_results": {"notes": ["Spin–orbit coupling doesn't change the gap in r²SCAN on this structure, and so is taken not to change HSE06's.", "The remaining notes are on the crystal's structure and ground state.", "Its volume ends 5% smaller than in the measured structure from which it began. The calculation leaves out thermal and zero-point expansion."]}, "run_times": {"this_property": ["HSE06 single point with band energies (68 atoms, 8 k-points, bands at 5 k-points): 50 s on 32 vCPUs (Intel Xeon).", "r²SCAN single point, 2 runs (68 atoms): 8 s (16 k-points) and 57 s (60 k-points) on 16 vCPUs.", "r²SCAN single point with band energies, 2 runs (68 atoms, 16 k-points): 13 s (bands at 11 k-points) and 53 s (bands at 37 k-points) on 16 vCPUs.", "r²SCAN+SOC single point with band energies (68 atoms, 16 k-points, with a search for the band edges over many further k-points): 4.7 min on 16 vCPUs (Intel Xeon).", "Together these used 2.3 vCPU-hours.", "Of these, the runs added for a study of the band edges with spin–orbit coupling (methods run: r²SCAN, r²SCAN+SOC) used 1.8 vCPU-hours.", "A calculation may also rest on runs that weren't added for it."]}}